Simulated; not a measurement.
{"material": "Ti₃Cu₄ on InAlAs₂(001)", "family": "metallic compounds on III–V and II–VI semiconductors", "design": {"semiconductor": "InAlAs2", "face": "(001)", "contact": "Ti3Cu4"}, "name": "Ti₃Cu₄ on InAlAs₂(001)", "semiconductor": "InAlAs2", "semiconductor_face": "(001)", "contact": "Ti3Cu4", "contact_structure": "relaxed from COD 1525233", "contact_space_group": "I4/mmm", "spin": "none, so any magnetic order is left out", "terminating_element": null, "segregated_element": null, "method": "Periodic cells of alternating semiconductor and contact, each with two interfaces and its own orientation of the contact, which takes the strain. The learned potential PET-MAD chose each cell's endings and arrangement. Our DFT code then relaxed all but the semiconductor's middle in r²SCAN (PAW, 480 eV). A barrier joins r²SCAN's Fermi level to the bulk's HSE06 band edges through the electrostatic potential in that middle, with spin–orbit coupling in the valence edge. It and the interface energy are means of the cell's two interfaces. The interface energy is against the bulk semiconductor and the strained contact, whose strain energy is the learned potential's, at the chemical potentials given, which are in the middle of any range that is left free, and against the pure element for any added atoms. That with no reservoir has each cell at the potentials that favour it least, of those that the two crystals allow with the difference between the two mixed elements held as given. A relaxation has settled once its forces are under 0.12 eV/Å and the next step promises under 0.03 eV, or once they are under 0.35 eV/Å and two steps have gained under 0.03 eV.", "check_against_measurements": {"summary": "This method failed its comparison with measurements on such contacts. Against 47 published barriers of cleanly laid contacts on III–V crystals, nearly all pure metals and two on an antimony-covered face, it was 0.30 eV off (root mean square), and 0.19 eV too low on average. The difference between two contacts on one crystal was 0.22 eV off, which is worse than the 0.17 eV of predicting none, though the difference between two semiconductors under one metal did beat that. These compounds, the ordered alloys and interface energies are unchecked. So these values are this method's, and aren't known to be a real contact's.", "properties": {}}, "notes": ["arsenic's chemical potential is against its layers as r²SCAN relaxed them, which lie much further apart than in grey arsenic", "every interface is clean and at 0 K; the search lets the outer 3 to 4 Å of each crystal mix, which for a reactive metal can take up most or all of the contact, as that may be only 11 Å thick", "the search is short and can miss the lowest arrangement, and the barriers have no image lowering or band bending", "the k-mesh is shifted to leave out the zone's centre, so states at a band's very edge aren't sampled; a negative barrier means that the Fermi level lies in the band, and its size is rough", "VASP supplied the band edges' small steps from the k-mesh to the true extrema, and the spin–orbit shift", "the two mixed elements' chemical potentials differ as the energies of formation of InAs and AlAs do, or as nearly as the contact allows", "InAlAs₂ is an ordered crystal, which stands for the alloy with equal parts"], "caution": "Some of these results are doubtful; see the notes after them.", "electron_barrier_eV": 0.39, "hole_barrier_eV": 0.97, "hse06_band_gap_eV": 1.36, "interface_energy_J_per_m2": -0.27, "interface_energy_with_no_reservoir_J_per_m2": 0.27, "values_are": "means over the cells", "cells_without_a_result": 0, "barrier_standard_error_eV": 0.1, "barrier_standard_error_is": "from the 0.14 eV by which such a contact's cells usually scatter", "chemical_potentials_against_the_elements_eV": {"In": -0.37, "Al": -0.85, "As": -0.37, "Ti": -0.16, "Cu": -0.12}, "cells": [{"contact_face": "(001)", "contact_strains_percent": [-0.6, -0.6], "area_angstrom2": 86.3, "formula": "Al20As49Cu36In20Ti45", "electron_barrier_eV": 0.35, "hole_barrier_eV": 1.01, "interface_energy_J_per_m2": -0.13, "rough_electron_barriers_at_the_semiconductors_upper_and_lower_faces_from_the_field_in_its_middle_eV": [0.28, 0.42], "k_mesh": [4, 4, 1], "largest_force_eV_per_angstrom": 0.046, "relaxation_settled": true, "thickest_mixed_layer_angstrom": 2.7, "contact_atoms": 81, "contact_atoms_over_3.6_angstrom_from_the_semiconductors": 47, "structure_from_the_learned_potential": {"lattice_angstrom": [[4.156, 8.311, 0.0], [-8.311, 4.156, 0.0], [-4.031, 2.016, 38.648]], "species": ["Cu", "Cu", "Cu", "Cu", "Cu", "Cu", "Cu", "Cu", "Cu", "Ti", "Ti", "Ti", "Ti", "Ti", "Ti", "Ti", "Ti", "Ti", "Ti", "Ti", "Ti", "Ti", "Ti", "Ti", "Ti", "Ti", "Ti", "As", "As", "As", "As", "As", "As", "As", "In", "In", "In", "In", "In", "As", "As", "As", "As", "As", "Al", "Al", "Al", "Al", "Al", "As", "As", "As", "As", "As", "In", "In", "In", "In", "In", "As", "As", "As", "As", "As", "Al", "Al", "Al", "Al", "Al", "As", "As", "As", "As", "As", "In", "In", "In", "In", "In", "As", "As", "As", "As", "As", "Al", "Al", "Al", "Al", "Al", "As", "As", "As", "As", "As", "In", "In", "In", "In", "In", "As", "As", "As", "As", "As", "Al", "Al", "Al", "Al", "Al", "Ti", "As", "As", "As", "As", "As", "As", "Ti", "Ti", "Ti", "Ti", "Ti", "Ti", "Ti", "Ti", "As", "Ti", "Ti", "Ti", "Ti", "Ti", "Ti", "Ti", "Ti", "Ti", "Cu", "Cu", "Cu", "Cu", "Cu", "Cu", "Cu", "Cu", "Cu", "Cu", "Cu", "Cu", "Cu", "Cu", "Cu", "Cu", "Cu", "Cu", "Ti", "Ti", "Ti", "Ti", "Ti", "Ti", "Ti", "Ti", "Ti", "Cu", "Cu", "Cu", "Cu", "Cu", "Cu", "Cu", "Cu", "Cu"], "cartesian_positions_angstrom": [[-5.983, 8.253, -16.51], [-3.198, 6.855, -16.475], [-0.495, 5.48, -16.463], [-4.574, 11.038, -16.448], [-7.433, 5.46, -16.45], [0.932, 8.286, -16.431], [-4.61, 4.044, -16.437], [-1.834, 9.653, -16.431], [-1.824, 2.685, -16.423], [-5.32, 6.164, -15.162], [1.628, 6.168, -15.165], [-3.923, 8.929, -15.021], [0.242, 3.408, -14.996], [-3.903, 2.01, -14.985], [-2.526, 4.78, -14.983], [-1.163, 7.545, -14.994], [-6.711, 3.398, -14.945], [-1.122, 0.635, -14.924], [-5.996, 8.256, -13.439], [-4.641, 4.186, -13.323], [-3.338, 6.823, -13.368], [-0.368, 5.503, -13.366], [0.979, 8.127, -13.303], [-7.25, 5.559, -13.246], [-4.726, 10.938, -13.283], [-1.9, 9.608, -13.249], [-1.784, 2.745, -13.162], [-3.938, 1.993, -12.366], [-1.082, 0.597, -12.136], [-1.138, 7.53, -12.184], [-2.581, 4.826, -12.049], [-6.724, 3.419, -12.136], [0.365, 3.542, -12.058], [-4.044, 8.818, -12.085], [2.008, 6.276, -10.686], [-6.116, 6.044, -10.532], [-1.975, 2.368, -10.122], [-2.18, 9.923, -10.038], [-2.058, 6.425, -9.843], [-4.305, 6.273, -8.578], [-4.368, 10.411, -8.673], [0.206, 6.212, -8.628], [0.021, 10.391, -8.613], [0.182, 2.072, -8.646], [-4.178, 4.156, -7.237], [-4.226, 8.39, -7.252], [-0.007, 0.002, -7.297], [0.063, 4.127, -7.268], [0.058, 8.307, -7.248], [-6.256, 4.146, -5.915], [-6.24, 8.313, -5.864], [2.108, 8.318, -5.899], [-2.057, 4.159, -5.947], [-2.082, 8.311, -5.959], [-2.078, 10.389, -4.298], [-6.233, 6.233, -4.298], [2.078, 6.233, -4.298], [-2.078, 2.078, -4.298], [-2.078, 6.233, -4.298], [-4.156, 2.078, -2.695], [-4.156, 6.233, -2.695], [-4.156, 10.389, -2.695], [0.0, 2.078, -2.695], [0.0, 6.233, -2.695], [-4.156, 4.156, -1.348], [-4.156, 8.311, -1.348], [0.0, 0.0, -1.348], [0.0, 4.156, -1.348], [0.0, 8.311, -1.348], [-6.233, 4.156, 0.0], [-6.233, 8.311, 0.0], [2.078, 8.311, 0.0], [-2.078, 4.156, 0.0], [-2.078, 8.311, 0.0], [-2.078, 10.389, 1.603], [-6.233, 6.233, 1.603], [2.078, 6.233, 1.603], [-2.078, 2.078, 1.603], [-2.078, 6.233, 1.603], [-4.156, 2.078, 3.206], [-4.156, 6.233, 3.206], [-4.156, 10.389, 3.206], [0.0, 2.078, 3.206], [0.0, 6.233, 3.206], [-4.156, 4.156, 4.554], [-4.156, 8.311, 4.554], [0.0, 0.0, 4.554], [0.0, 4.156, 4.554], [0.0, 8.311, 4.554], [-6.248, 4.145, 5.901], [-6.213, 8.294, 5.954], [2.087, 8.328, 5.886], [-2.08, 4.133, 5.886], [-2.088, 8.328, 5.948], [2.187, 6.282, 7.482], [-2.047, 6.191, 7.475], [-2.164, 2.073, 7.499], [-2.187, 10.432, 7.546], [-6.17, 6.176, 7.545], [-0.043, 1.998, 9.014], [0.088, 6.387, 9.042], [-0.118, 10.411, 9.122], [-4.051, 6.013, 9.16], [-4.194, 10.259, 9.314], [0.393, 4.196, 10.034], [-0.298, 8.362, 10.469], [-4.183, 8.068, 10.485], [-3.804, 3.998, 10.636], [-4.209, 11.764, 11.325], [-0.386, 2.015, 11.544], [-6.259, 7.044, 11.568], [-1.482, 4.413, 11.622], [1.635, 9.033, 11.767], [-2.284, 8.145, 12.22], [-5.447, 9.836, 12.747], [-4.937, 3.249, 12.864], [-6.627, 5.05, 13.207], [-2.51, 2.959, 13.436], [0.754, 4.331, 13.486], [-4.584, 7.51, 13.507], [-3.062, 10.361, 13.621], [-1.705, 6.008, 13.633], [-0.204, 8.93, 13.639], [2.63, 7.936, 13.82], [-0.332, 1.977, 14.273], [-3.903, 5.272, 15.108], [-2.421, 8.165, 15.228], [-5.208, 9.581, 15.344], [0.375, 6.783, 15.377], [-5.156, 2.654, 15.396], [-6.459, 6.791, 15.514], [-1.093, 4.116, 15.59], [-7.812, 4.027, 15.596], [-2.487, 1.306, 15.666], [-4.388, 7.462, 16.762], [-1.828, 6.189, 16.775], [-3.083, 10.168, 16.811], [-0.446, 8.818, 16.84], [2.473, 7.483, 16.887], [1.071, 4.7, 16.885], [-3.181, 3.433, 16.944], [-5.748, 4.709, 16.944], [-0.297, 1.98, 17.038], [-5.209, 2.587, 18.132], [-2.456, 1.273, 18.201], [-7.896, 3.996, 18.178], [-2.444, 8.178, 18.156], [0.336, 6.779, 18.075], [-5.153, 9.525, 18.088], [-3.769, 5.49, 18.15], [-1.054, 4.084, 18.179], [-6.485, 6.797, 18.158], [-3.111, 10.256, 19.523], [-0.336, 8.86, 19.538], [2.436, 7.479, 19.524], [-4.492, 7.502, 19.545], [-1.707, 6.127, 19.518], [1.07, 4.722, 19.534], [-5.846, 4.71, 19.575], [-3.137, 3.354, 19.562], [-0.323, 1.945, 19.558], [-5.209, 2.613, 20.942], [-2.397, 1.265, 20.93], [-7.944, 4.019, 20.923], [-2.416, 8.211, 20.899], [0.381, 6.802, 20.919], [-5.157, 9.595, 20.934], [-3.782, 5.436, 20.944], [-1.027, 4.013, 20.887], [-6.578, 6.776, 20.939]]}, "structure_relaxed_in_r2scan": {"lattice_angstrom": [[4.156, 8.311, 0.0], [-8.311, 4.156, 0.0], [-3.992, 2.008, 38.636]], "species": ["Cu", "Cu", "Cu", "Cu", "Cu", "Cu", "Cu", "Cu", "Cu", "Ti", "Ti", "Ti", "Ti", "Ti", "Ti", "Ti", "Ti", "Ti", "Ti", "Ti", "Ti", "Ti", "Ti", "Ti", "Ti", "Ti", "Ti", "As", "As", "As", "As", "As", "As", "As", "In", "In", "In", "In", "In", "As", "As", "As", "As", "As", "Al", "Al", "Al", "Al", "Al", "As", "As", "As", "As", "As", "In", "In", "In", "In", "In", "As", "As", "As", "As", "As", "Al", "Al", "Al", "Al", "Al", "As", "As", "As", "As", "As", "In", "In", "In", "In", "In", "As", "As", "As", "As", "As", "Al", "Al", "Al", "Al", "Al", "As", "As", "As", "As", "As", "In", "In", "In", "In", "In", "As", "As", "As", "As", "As", "Al", "Al", "Al", "Al", "Al", "Ti", "As", "As", "As", "As", "As", "As", "Ti", "Ti", "Ti", "Ti", "Ti", "Ti", "Ti", "Ti", "As", "Ti", "Ti", "Ti", "Ti", "Ti", "Ti", "Ti", "Ti", "Ti", "Cu", "Cu", "Cu", "Cu", "Cu", "Cu", "Cu", "Cu", "Cu", "Cu", "Cu", "Cu", "Cu", "Cu", "Cu", "Cu", "Cu", "Cu", "Ti", "Ti", "Ti", "Ti", "Ti", "Ti", "Ti", "Ti", "Ti", "Cu", "Cu", "Cu", "Cu", "Cu", "Cu", "Cu", "Cu", "Cu"], "cartesian_positions_angstrom": [[-6.015, 8.26, -16.499], [-3.23, 6.844, -16.47], [-0.514, 5.492, -16.459], [-4.608, 11.026, -16.436], [-7.451, 5.47, -16.429], [0.899, 8.286, -16.432], [-4.65, 4.063, -16.428], [-1.866, 9.663, -16.422], [-1.848, 2.683, -16.407], [-5.337, 6.179, -15.131], [1.594, 6.173, -15.136], [-3.959, 8.914, -15.011], [0.226, 3.432, -14.967], [-3.943, 2.018, -14.984], [-2.554, 4.786, -14.986], [-1.19, 7.554, -14.983], [-6.742, 3.4, -14.92], [-1.161, 0.635, -14.897], [-6.009, 8.263, -13.368], [-4.67, 4.198, -13.27], [-3.351, 6.816, -13.337], [-0.406, 5.527, -13.33], [0.929, 8.154, -13.256], [-7.29, 5.582, -13.272], [-4.765, 10.905, -13.286], [-1.942, 9.602, -13.279], [-1.813, 2.752, -13.237], [-3.973, 2.021, -12.344], [-1.099, 0.604, -12.084], [-1.198, 7.561, -12.051], [-2.581, 4.784, -11.949], [-6.796, 3.419, -12.108], [0.31, 3.555, -11.97], [-4.043, 8.786, -11.924], [1.919, 6.274, -10.757], [-5.931, 6.066, -10.676], [-1.864, 2.416, -10.108], [-2.237, 10.021, -10.017], [-2.02, 6.335, -9.788], [-4.296, 6.281, -8.56], [-4.432, 10.418, -8.64], [0.259, 6.183, -8.588], [0.046, 10.374, -8.674], [0.298, 2.053, -8.652], [-4.172, 4.138, -7.261], [-4.212, 8.393, -7.244], [0.006, 0.008, -7.288], [0.088, 4.085, -7.263], [0.072, 8.305, -7.262], [-6.237, 4.142, -5.902], [-6.224, 8.31, -5.841], [2.113, 8.324, -5.885], [-2.05, 4.152, -5.945], [-2.066, 8.312, -5.949], [-2.078, 10.389, -4.298], [-6.233, 6.233, -4.298], [2.078, 6.233, -4.298], [-2.078, 2.078, -4.298], [-2.078, 6.233, -4.298], [-4.156, 2.078, -2.695], [-4.156, 6.233, -2.695], [-4.156, 10.389, -2.695], [0.0, 2.078, -2.695], [0.0, 6.233, -2.695], [-4.156, 4.156, -1.348], [-4.156, 8.311, -1.348], [0.0, 0.0, -1.348], [0.0, 4.156, -1.348], [0.0, 8.311, -1.348], [-6.233, 4.156, 0.0], [-6.233, 8.311, 0.0], [2.078, 8.311, 0.0], [-2.078, 4.156, 0.0], [-2.078, 8.311, 0.0], [-2.078, 10.389, 1.603], [-6.233, 6.233, 1.603], [2.078, 6.233, 1.603], [-2.078, 2.078, 1.603], [-2.078, 6.233, 1.603], [-4.156, 2.078, 3.206], [-4.156, 6.233, 3.206], [-4.156, 10.389, 3.206], [0.0, 2.078, 3.206], [0.0, 6.233, 3.206], [-4.156, 4.156, 4.554], [-4.156, 8.311, 4.554], [0.0, 0.0, 4.554], [0.0, 4.156, 4.554], [0.0, 8.311, 4.554], [-6.248, 4.156, 5.894], [-6.217, 8.3, 5.944], [2.085, 8.331, 5.871], [-2.082, 4.13, 5.885], [-2.09, 8.327, 5.942], [2.193, 6.289, 7.478], [-2.056, 6.189, 7.485], [-2.169, 2.064, 7.506], [-2.203, 10.436, 7.544], [-6.173, 6.188, 7.551], [-0.047, 1.945, 9.005], [0.093, 6.38, 9.025], [-0.129, 10.413, 9.106], [-4.064, 6.028, 9.167], [-4.204, 10.264, 9.306], [0.32, 4.183, 10.004], [-0.323, 8.359, 10.469], [-4.183, 8.092, 10.513], [-3.806, 3.998, 10.644], [-4.22, 11.803, 11.307], [-0.395, 2.078, 11.574], [-6.267, 7.042, 11.55], [-1.53, 4.458, 11.602], [1.632, 9.065, 11.708], [-2.258, 8.107, 12.168], [-5.475, 9.832, 12.735], [-4.951, 3.217, 12.815], [-6.603, 5.062, 13.171], [-2.505, 2.977, 13.448], [0.74, 4.317, 13.513], [-4.571, 7.511, 13.521], [-3.056, 10.351, 13.592], [-1.684, 6.007, 13.659], [-0.193, 8.918, 13.638], [2.646, 7.97, 13.745], [-0.333, 1.967, 14.248], [-3.892, 5.321, 15.152], [-2.406, 8.18, 15.271], [-5.186, 9.586, 15.323], [0.403, 6.769, 15.362], [-5.135, 2.671, 15.348], [-6.474, 6.774, 15.491], [-1.082, 4.082, 15.564], [-7.801, 4.028, 15.542], [-2.466, 1.302, 15.626], [-4.404, 7.487, 16.775], [-1.781, 6.183, 16.771], [-3.077, 10.19, 16.802], [-0.411, 8.818, 16.824], [2.487, 7.473, 16.857], [1.09, 4.705, 16.867], [-3.178, 3.411, 16.93], [-5.755, 4.688, 16.942], [-0.291, 1.958, 17.014], [-5.202, 2.564, 18.111], [-2.434, 1.258, 18.182], [-7.897, 3.996, 18.155], [-2.42, 8.182, 18.116], [0.357, 6.786, 18.068], [-5.142, 9.546, 18.074], [-3.752, 5.492, 18.105], [-1.04, 4.069, 18.157], [-6.496, 6.78, 18.145], [-3.097, 10.258, 19.514], [-0.323, 8.855, 19.53], [2.454, 7.484, 19.524], [-4.48, 7.495, 19.522], [-1.7, 6.123, 19.493], [1.083, 4.714, 19.52], [-5.825, 4.694, 19.571], [-3.134, 3.356, 19.554], [-0.313, 1.944, 19.551], [-5.187, 2.598, 20.958], [-2.399, 1.271, 20.94], [-7.93, 4.029, 20.931], [-2.404, 8.205, 20.893], [0.39, 6.789, 20.921], [-5.157, 9.59, 20.935], [-3.771, 5.439, 20.945], [-1.024, 4.015, 20.888], [-6.561, 6.762, 20.937]]}}, {"contact_face": "(001)", "contact_strains_percent": [5.4, 5.4], "area_angstrom2": 86.3, "formula": "Al20As47Cu32In20Ti41", "electron_barrier_eV": 0.42, "hole_barrier_eV": 0.94, "interface_energy_J_per_m2": -0.41, "rough_electron_barriers_at_the_semiconductors_upper_and_lower_faces_from_the_field_in_its_middle_eV": [0.32, 0.52], "k_mesh": [4, 4, 1], "largest_force_eV_per_angstrom": 0.06, "relaxation_settled": true, "thickest_mixed_layer_angstrom": 0.5, "contact_atoms": 73, "contact_atoms_over_3.6_angstrom_from_the_semiconductors": 44, "structure_from_the_learned_potential": {"lattice_angstrom": [[4.156, 8.311, 0.0], [-8.311, 4.156, 0.0], [2.551, -4.028, 37.545]], "species": ["Cu", "Cu", "Cu", "Cu", "Cu", "Cu", "Cu", "Cu", "Ti", "Ti", "Ti", "Ti", "Ti", "Ti", "Ti", "Ti", "Ti", "Ti", "Ti", "Ti", "Ti", "Ti", "Ti", "Ti", "As", "As", "As", "As", "As", "As", "In", "In", "In", "In", "In", "As", "As", "As", "As", "As", "Al", "Al", "Al", "Al", "Al", "As", "As", "As", "As", "As", "In", "In", "In", "In", "In", "As", "As", "As", "As", "As", "Al", "Al", "Al", "Al", "Al", "As", "As", "As", "As", "As", "In", "In", "In", "In", "In", "As", "As", "As", "As", "As", "Al", "Al", "Al", "Al", "Al", "As", "As", "As", "As", "As", "In", "In", "In", "In", "In", "As", "As", "As", "As", "As", "Al", "Al", "Al", "Al", "Al", "Ti", "As", "As", "As", "As", "As", "As", "Ti", "Ti", "Ti", "Ti", "Ti", "Ti", "Ti", "Ti", "Ti", "Ti", "Ti", "Ti", "Ti", "Ti", "Ti", "Ti", "Cu", "Cu", "Cu", "Cu", "Cu", "Cu", "Cu", "Cu", "Cu", "Cu", "Cu", "Cu", "Cu", "Cu", "Cu", "Cu", "Ti", "Ti", "Ti", "Ti", "Ti", "Ti", "Ti", "Ti", "Cu", "Cu", "Cu", "Cu", "Cu", "Cu", "Cu", "Cu"], "cartesian_positions_angstrom": [[-3.54, 11.946, -16.114], [-4.784, 4.649, -16.112], [-2.605, 8.738, -16.114], [-5.764, 7.875, -16.11], [0.628, 9.808, -16.088], [-0.636, 2.649, -16.084], [1.574, 6.76, -16.079], [-1.623, 5.721, -16.077], [-6.811, 5.743, -14.845], [-1.523, 10.859, -14.843], [-4.643, 9.903, -14.821], [-3.715, 6.71, -14.819], [0.467, 4.681, -14.741], [-0.508, 7.785, -14.746], [2.655, 8.826, -14.716], [-2.675, 3.63, -14.717], [-5.778, 7.773, -13.148], [-2.572, 8.843, -13.15], [-4.861, 4.626, -13.074], [0.511, 9.857, -13.087], [-0.536, 2.599, -13.084], [-3.481, 11.98, -13.088], [-1.599, 5.718, -13.016], [1.565, 6.745, -13.018], [-4.597, 9.849, -12.245], [-3.75, 6.767, -12.245], [0.511, 4.617, -12.054], [-0.545, 7.85, -12.057], [2.723, 8.781, -12.005], [-2.743, 3.675, -12.01], [-6.243, 5.752, -10.571], [-2.041, 10.883, -10.594], [2.03, 6.426, -10.092], [-2.031, 6.055, -10.098], [-2.069, 2.086, -9.885], [0.187, 2.092, -8.648], [-0.174, 10.389, -8.654], [-4.037, 10.443, -8.698], [-4.259, 6.194, -8.681], [-0.0, 6.239, -8.448], [-4.168, 4.171, -7.263], [-4.152, 8.322, -7.356], [0.02, -0.007, -7.266], [0.062, 4.128, -7.195], [-0.056, 8.354, -7.198], [-6.231, 4.155, -5.9], [-6.171, 8.314, -5.904], [2.076, 8.331, -5.928], [-2.069, 4.136, -5.926], [-2.133, 8.311, -5.906], [-2.078, 10.389, -4.298], [-6.233, 6.233, -4.298], [2.078, 6.233, -4.298], [-2.078, 2.078, -4.298], [-2.078, 6.233, -4.298], [-4.156, 2.078, -2.695], [-4.156, 6.233, -2.695], [-4.156, 10.389, -2.695], [0.0, 2.078, -2.695], [0.0, 6.233, -2.695], [-4.156, 4.156, -1.348], [-4.156, 8.311, -1.348], [0.0, 0.0, -1.348], [0.0, 4.156, -1.348], [0.0, 8.311, -1.348], [-6.233, 4.156, 0.0], [-6.233, 8.311, 0.0], [2.078, 8.311, 0.0], [-2.078, 4.156, 0.0], [-2.078, 8.311, 0.0], [-2.078, 10.389, 1.603], [-6.233, 6.233, 1.603], [2.078, 6.233, 1.603], [-2.078, 2.078, 1.603], [-2.078, 6.233, 1.603], [-4.156, 2.078, 3.206], [-4.156, 6.233, 3.206], [-4.156, 10.389, 3.206], [0.0, 2.078, 3.206], [0.0, 6.233, 3.206], [-4.156, 4.156, 4.554], [-4.156, 8.311, 4.554], [0.0, 0.0, 4.554], [0.0, 4.156, 4.554], [0.0, 8.311, 4.554], [-6.221, 4.101, 5.92], [-6.238, 8.238, 5.878], [2.058, 8.32, 5.919], [-2.085, 4.197, 5.926], [-2.058, 8.352, 5.936], [1.998, 6.167, 7.418], [-6.2, 6.167, 7.492], [-2.021, 6.291, 7.525], [-2.092, 2.111, 7.509], [-2.049, 10.396, 7.614], [-4.269, 10.408, 9.042], [0.024, 1.995, 9.08], [-4.115, 6.312, 9.124], [0.038, 6.147, 9.181], [-4.102, 2.128, 9.293], [3.238, 8.294, 10.174], [-4.365, 8.404, 10.415], [-0.009, 4.002, 10.487], [-3.548, 4.416, 10.608], [0.646, 8.12, 10.62], [-0.283, 10.322, 11.889], [-6.292, 8.015, 12.06], [-2.01, 5.853, 12.249], [-2.845, 9.05, 12.284], [-1.359, 2.696, 12.301], [-5.342, 4.703, 12.334], [-4.236, 12.016, 12.434], [1.858, 8.811, 13.201], [-7.406, 5.874, 13.259], [-4.146, 6.899, 13.261], [-0.867, 7.854, 13.311], [-0.027, 4.786, 13.363], [-5.226, 9.952, 13.394], [-3.21, 3.886, 13.465], [-2.219, 11.095, 13.554], [-6.258, 7.897, 14.943], [-1.18, 2.694, 14.974], [-0.076, 10.042, 14.986], [-2.079, 5.872, 14.98], [-3.078, 8.892, 14.995], [-5.31, 4.904, 15.024], [-4.324, 12.112, 15.037], [1.047, 6.764, 15.083], [-7.426, 5.906, 16.326], [-4.166, 6.898, 16.332], [-0.059, 4.664, 16.329], [-0.929, 7.924, 16.336], [-5.106, 9.904, 16.344], [1.874, 8.932, 16.338], [-3.212, 3.861, 16.339], [-2.227, 11.086, 16.36], [-2.069, 5.885, 17.583], [-1.226, 2.675, 17.584], [-6.252, 7.885, 17.582], [-5.328, 4.864, 17.607], [-0.13, 10.102, 17.592], [1.081, 6.731, 17.615], [-4.313, 12.111, 17.613], [-3.025, 8.914, 17.604], [-4.172, 6.883, 18.894], [-3.218, 3.837, 18.884], [-0.06, 4.724, 18.875], [-7.401, 5.861, 18.895], [-2.201, 11.088, 18.91], [-0.984, 7.91, 18.886], [1.921, 8.935, 18.886], [-5.154, 9.935, 18.9], [-2.071, 5.871, 20.161], [-1.203, 2.69, 20.161], [-6.264, 7.888, 20.183], [-5.31, 4.858, 20.193], [-0.118, 10.09, 20.165], [1.063, 6.746, 20.17], [-4.312, 12.111, 20.202], [-3.048, 8.912, 20.201]]}, "structure_relaxed_in_r2scan": {"lattice_angstrom": [[4.156, 8.311, 0.0], [-8.311, 4.156, 0.0], [2.549, -4.023, 37.523]], "species": ["Cu", "Cu", "Cu", "Cu", "Cu", "Cu", "Cu", "Cu", "Ti", "Ti", "Ti", "Ti", "Ti", "Ti", "Ti", "Ti", "Ti", "Ti", "Ti", "Ti", "Ti", "Ti", "Ti", "Ti", "As", "As", "As", "As", "As", "As", "In", "In", "In", "In", "In", "As", "As", "As", "As", "As", "Al", "Al", "Al", "Al", "Al", "As", "As", "As", "As", "As", "In", "In", "In", "In", "In", "As", "As", "As", "As", "As", "Al", "Al", "Al", "Al", "Al", "As", "As", "As", "As", "As", "In", "In", "In", "In", "In", "As", "As", "As", "As", "As", "Al", "Al", "Al", "Al", "Al", "As", "As", "As", "As", "As", "In", "In", "In", "In", "In", "As", "As", "As", "As", "As", "Al", "Al", "Al", "Al", "Al", "Ti", "As", "As", "As", "As", "As", "As", "Ti", "Ti", "Ti", "Ti", "Ti", "Ti", "Ti", "Ti", "Ti", "Ti", "Ti", "Ti", "Ti", "Ti", "Ti", "Ti", "Cu", "Cu", "Cu", "Cu", "Cu", "Cu", "Cu", "Cu", "Cu", "Cu", "Cu", "Cu", "Cu", "Cu", "Cu", "Cu", "Ti", "Ti", "Ti", "Ti", "Ti", "Ti", "Ti", "Ti", "Cu", "Cu", "Cu", "Cu", "Cu", "Cu", "Cu", "Cu"], "cartesian_positions_angstrom": [[-3.598, 11.962, -16.099], [-4.735, 4.643, -16.097], [-2.619, 8.75, -16.088], [-5.736, 7.866, -16.086], [0.588, 9.831, -16.065], [-0.604, 2.631, -16.063], [1.56, 6.76, -16.042], [-1.596, 5.713, -16.041], [-6.797, 5.738, -14.839], [-1.54, 10.873, -14.836], [-4.647, 9.92, -14.799], [-3.701, 6.695, -14.795], [0.476, 4.671, -14.714], [-0.509, 7.795, -14.717], [2.626, 8.846, -14.693], [-2.649, 3.615, -14.693], [-5.768, 7.786, -13.162], [-2.575, 8.83, -13.16], [-4.863, 4.596, -13.065], [0.49, 9.872, -13.066], [-0.514, 2.588, -13.064], [-3.476, 12.02, -13.068], [-1.59, 5.724, -13.014], [1.559, 6.74, -13.018], [-4.559, 9.88, -12.221], [-3.783, 6.74, -12.218], [0.516, 4.607, -11.988], [-0.544, 7.857, -11.989], [2.72, 8.773, -11.969], [-2.745, 3.686, -11.972], [-6.297, 5.707, -10.614], [-2.015, 10.91, -10.622], [2.034, 6.427, -10.077], [-2.035, 6.038, -10.081], [-2.08, 2.079, -9.892], [0.186, 2.089, -8.642], [-0.189, 10.379, -8.642], [-4.02, 10.428, -8.684], [-4.29, 6.197, -8.681], [-0.002, 6.235, -8.425], [-4.174, 4.169, -7.269], [-4.155, 8.313, -7.35], [0.019, -0.012, -7.27], [0.063, 4.115, -7.191], [-0.061, 8.354, -7.191], [-6.233, 4.156, -5.887], [-6.174, 8.312, -5.891], [2.075, 8.328, -5.92], [-2.074, 4.14, -5.92], [-2.136, 8.31, -5.891], [-2.078, 10.389, -4.298], [-6.233, 6.233, -4.298], [2.078, 6.233, -4.298], [-2.078, 2.078, -4.298], [-2.078, 6.233, -4.298], [-4.156, 2.078, -2.695], [-4.156, 6.233, -2.695], [-4.156, 10.389, -2.695], [0.0, 2.078, -2.695], [0.0, 6.233, -2.695], [-4.156, 4.156, -1.348], [-4.156, 8.311, -1.348], [0.0, 0.0, -1.348], [0.0, 4.156, -1.348], [0.0, 8.311, -1.348], [-6.233, 4.156, 0.0], [-6.233, 8.311, 0.0], [2.078, 8.311, 0.0], [-2.078, 4.156, 0.0], [-2.078, 8.311, 0.0], [-2.078, 10.389, 1.603], [-6.233, 6.233, 1.603], [2.078, 6.233, 1.603], [-2.078, 2.078, 1.603], [-2.078, 6.233, 1.603], [-4.156, 2.078, 3.206], [-4.156, 6.233, 3.206], [-4.156, 10.389, 3.206], [0.0, 2.078, 3.206], [0.0, 6.233, 3.206], [-4.156, 4.156, 4.554], [-4.156, 8.311, 4.554], [0.0, 0.0, 4.554], [0.0, 4.156, 4.554], [0.0, 8.311, 4.554], [-6.219, 4.096, 5.911], [-6.238, 8.236, 5.867], [2.059, 8.318, 5.914], [-2.085, 4.192, 5.917], [-2.055, 8.358, 5.927], [1.989, 6.157, 7.418], [-6.192, 6.164, 7.486], [-2.009, 6.291, 7.518], [-2.082, 2.111, 7.512], [-2.02, 10.398, 7.62], [-4.256, 10.4, 9.009], [0.032, 1.979, 9.071], [-4.108, 6.328, 9.108], [0.032, 6.12, 9.187], [-4.082, 2.126, 9.294], [3.227, 8.274, 10.16], [-4.366, 8.421, 10.414], [-0.031, 3.972, 10.486], [-3.577, 4.452, 10.607], [0.656, 8.111, 10.614], [-0.241, 10.357, 11.921], [-6.307, 8.032, 12.039], [-2.014, 5.862, 12.202], [-2.848, 9.061, 12.246], [-1.381, 2.691, 12.284], [-5.337, 4.691, 12.317], [-4.251, 12.023, 12.405], [1.843, 8.791, 13.233], [-7.407, 5.867, 13.25], [-4.146, 6.897, 13.238], [-0.866, 7.88, 13.295], [-0.031, 4.83, 13.345], [-5.288, 9.998, 13.375], [-3.202, 3.912, 13.476], [-2.223, 11.109, 13.546], [-6.275, 7.913, 14.925], [-1.139, 2.71, 14.96], [-0.07, 10.025, 14.949], [-2.093, 5.88, 14.974], [-3.142, 8.908, 14.967], [-5.297, 4.914, 15.014], [-4.309, 12.104, 15.03], [1.002, 6.813, 15.081], [-7.402, 5.89, 16.309], [-4.18, 6.907, 16.312], [-0.069, 4.703, 16.308], [-1.031, 7.948, 16.311], [-5.163, 9.936, 16.324], [1.93, 8.962, 16.317], [-3.198, 3.829, 16.304], [-2.191, 11.065, 16.327], [-2.094, 5.881, 17.57], [-1.186, 2.69, 17.569], [-6.268, 7.9, 17.56], [-5.297, 4.845, 17.594], [-0.098, 10.074, 17.573], [1.021, 6.793, 17.604], [-4.278, 12.103, 17.602], [-3.094, 8.936, 17.588], [-4.188, 6.888, 18.892], [-3.2, 3.817, 18.872], [-0.064, 4.746, 18.867], [-7.377, 5.856, 18.892], [-2.176, 11.07, 18.896], [-1.036, 7.932, 18.872], [1.954, 8.944, 18.876], [-5.202, 9.966, 18.89], [-2.092, 5.881, 20.16], [-1.17, 2.689, 20.163], [-6.274, 7.903, 20.191], [-5.291, 4.841, 20.2], [-0.089, 10.073, 20.156], [1.012, 6.79, 20.161], [-4.274, 12.106, 20.208], [-3.107, 8.933, 20.206]]}}], "notes_on_the_results": {"notes": ["in cells 1 and 2 the two interfaces together are rich in the semiconductor's anions, as the search could choose among a face's endings and add atoms; a real contact with fewer to draw on could have another barrier", "in 1 of its 2 cells the two crystals have mixed, so the interface isn't abrupt: the barrier there is that of the mixed layer found, and not of the contact's own crystal and face, and the interface energy includes the heat of that reaction, as far as this thin cell and short search let it go", "the search could add or remove atoms at the chemical potentials given, as if from a reservoir, and the interface energy includes what that gained; had the two crystals been their only source, with pure elements left over or the alloy's proportions shifted, the same cells would give 0.27 J/m², or less if those elements reacted in turn", "along (001) this ordered alloy is a stack of pure planes, and the search tried only three of each face's four endings, so which parent compound's layer meets the contact, and a surplus of up to a plane, may come from that limit or from only a slight preference"]}, "run_times": ["structure search with the learned potential PET-MAD, 3 runs (143 to 170 atoms): 1,173 to 1,440 s each on 16 vCPUs (AMD EPYC).", "r²SCAN relaxation in our DFT code, 2 runs (160 to 170 atoms): 279 to 368 s each on 16 vCPUs (AMD EPYC).", "r²SCAN single point in our DFT code (170 atoms): 657 s on 60 vCPUs (AMD EPYC).", "r²SCAN single point in our DFT code (160 atoms): 213 s on 60 vCPUs (AMD EPYC)."]}